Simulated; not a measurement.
{"formula": "FeCoGa2", "space_group": "I4/mmm", "property": "phonon-limited electrical resistivity", "method": {"name": "An attempt at harmonic phonons and their coupling to the electrons by linear response in r²SCAN, without spin–orbit coupling, and then at the Boltzmann equation, whose result our own script scales to the converged plasma energy", "program": "dft", "known_error": "In our tests it gave 0.35 to 1.6 times the measured resistivities of 37 compounds, and typically 0.85 times."}, "notes": ["The remaining notes are on the crystal's structure and ground state.", "r²SCAN puts the magnetic metals Cr, Fe and Co too low in energy beside many of their compounds, so one that has been made can seem unstable, most of all where that element is among its competing phases.", "r²SCAN can give a metal moments that are too large, or that the real one lacks, and can choose the wrong order."], "caution": "Some of these results are doubtful; see the notes after them.", "structure": {"cell": {"a": 3.906, "c": 6.382}, "sites": [["Fe", "2a", 0, 0, 0], ["Co", "2b", 0, 0, 0.5], ["Ga", "4d", 0, 0.5, 0.25]], "relaxed_in": "r²SCAN", "starting_structure": "a calculated one from the Alexandria database"}, "values": {"resistivity_300K_microohm_cm": null}, "ground_state": {"method": "r²SCAN", "program": "dft", "energy_above_hull_meV_per_atom": 103, "magnetic_order": "antiferromagnetic"}, "notes_on_the_results": {"notes": ["No value is given. The ground state has moments, which a run in PBEsol didn't keep, and this calculation is of the crystal without them.", "The run's numbers follow all the same. They may be far off.", "The DFT code relaxed the crystal again in r²SCAN, where its volume is 5.1% smaller, its cell's proportions change by 16% and its space group becomes Fm-3m. Linear response gave its harmonic phonons and their coupling to the electrons, on a mesh that stands for a supercell 12 Å wide. The electrons' smearing of 0.4 eV, with which the phonons were calculated, can hide a weak charge-density wave. For the sums over the Fermi surface, the phonons and their coupling were interpolated onto a much denser mesh.", "By the Boltzmann equation, phonons give a perfect crystal 4.37 μΩ cm at 300 K.", "Carriers, in r²SCAN: a plasma energy of 5.10 eV, 0.39 states per eV per atom at the Fermi level, and a root mean square speed of 0.54 × 10⁶ m/s.", "Scattering: λ = 0.10, and λ_tr = 0.10 with each collision counted by how much it turns the current. Half of λ_tr comes from phonons under 22.9 meV. The lifetime, by Drude's formula, is 43.1 fs.", "In μΩ cm, the resistivity is 1207 λ_tr over the square of the plasma energy in eV, times 0.93 for how fully 300 K excites the phonons, and times 0.98 for the rest: the current favours the states that scatter least, and the bands change within kT of the Fermi level. With only the temperature and the phonons' excitation changed, as in Ziman's formula, it rises by 0.380% per K at 300 K, and falls to 0.50 μΩ cm at 77 K, where that formula errs high. Half of the resistivity at 77 K comes from phonons under 19.2 meV.", "The mean free path, weighted by the current, is 24.1 nm. A square wire 8 nm wide along an edge of the cubic cell would have 14.4 μΩ cm, if its walls scatter every electron diffusely. Wires in other directions may differ: in our two tests on cubic metals, they gave up to 7% more in NiAl, and about twice as much in ReO₃.", "By Drude's formula, the resistivity is scaled from the plasma energy on the Fermi surface's mesh to the converged one. The mean free path isn't scaled, and its change with the mesh isn't given. With an eighth of the points on the mesh for the Fermi surface, the resistivity comes out within 1%, and the wire's differs by under 1%. The full mesh's density of states is within 3% of the converged one. The phonons' own mesh wasn't refined. The phonons were calculated directly at none of the wavevectors that would double the primitive cell, so an instability there could be missed.", "The remaining notes are on the crystal's structure and ground state.", "The crystal's relaxation began in space group Fm-3m with 4 atoms in the primitive cell, and didn't keep that symmetry.", "Another structure of this formula, one from the Materials Project in space group P4/mmm, lies 11 meV per atom below the crystal.", "Against the structure on which the magnetic orders were first compared, the lowest one's relaxation strains the crystal by up to 10.0%."]}, "run_times": {"this_property": ["r²SCAN single point (4 atoms, 200 k-points): 6 s on 4 vCPUs (Intel Xeon).", "r²SCAN relaxation, 2 runs (4 atoms): 11 s (9×9×9 k-mesh, 4 steps) and 15 s (800 k-points, 6 steps) on 4 vCPUs (Intel Xeon).", "r²SCAN relaxation (4 atoms, 17×17×17 k-mesh, 2 steps): 4 s on 16 vCPUs (AMD EPYC).", "r²SCAN DFPT electron–phonon coupling with its ground state, Boltzmann resistivity and Eliashberg equations (4 atoms, 9×9×9 k-mesh, 3×3×3 q-mesh, 24×24×24 fine k- and q-mesh): 4.4 min on 16 vCPUs (AMD EPYC).", "Together these used 73 vCPU-minutes."]}}